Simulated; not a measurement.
{"formula": "Sc2TeO6", "space_group": "P321", "property": "refractive index and optical absorption", "method": {"name": "r²SCAN by independent particles, moved to HSE06's gap, without excitons, local fields, phonons or spin–orbit coupling", "program": "dft", "known_error": "In our tests on 54 crystals with direct gaps over 1.2 eV, it missed the refractive index measured below the gap by 3% on average, while Abbe numbers were about a quarter too high, and absorption near the edge was often only half the measured."}, "notes": ["If p, d or f levels of Te form a band edge, spin–orbit coupling mixes them, which can brighten a weak or forbidden transition, though not one that parity forbids.", "The remaining notes are on the crystal's structure and ground state.", "The gap in r²SCAN is typically 20 to 30% too narrow, by our tests."], "values": {"refractive_index_at_long_wavelengths": 1.94, "electronic_permittivity": 3.76, "refractive_index_at_589_nm": 1.97, "refractive_index_at_589_nm_by_polarisation": {"across c": 1.98, "along c": 1.95}, "birefringence_at_long_wavelengths": 0.032, "birefringence_at_589_nm": 0.034, "abbe_number": 42, "onset_of_direct_absorption_at_1_per_μm_eV": 5.39, "onset_above_band_gap_eV": 0.43, "onset_of_direct_absorption_at_10_per_μm_eV": 5.97, "direct_absorption_at_589_nm_per_μm": 0, "efficiency_of_an_ideal_solar_cell_0.5_μm_thick_by_direct_absorption_percent": 0.0}, "structure": {"cell": {"a": 8.762, "c": 4.81}, "sites": [["Sc", "3e", 0.3708, 0, 0], ["Sc", "3f", 0.7064, 0, 0.5], ["Te", "1a", 0, 0, 0], ["Te", "2d", "1/3", "2/3", 0.4972], ["O", "6g", 0.0904, 0.2098, 0.2192], ["O", "6g", 0.1244, 0.5806, 0.2735], ["O", "6g", 0.2226, 0.4562, 0.7206]], "relaxed_in": "r²SCAN", "starting_structure": "a calculated one from the Materials Project"}, "ground_state": {"method": "r²SCAN", "program": "dft", "energy_above_hull_meV_per_atom": 0, "magnetic_order": "none"}, "notes_on_the_results": {"notes": ["Every transition is moved up by 1.24 eV, which makes the least direct gap 5.07 eV, as in HSE06. The band gap in HSE06 is 4.96 eV, and without phonons nothing is absorbed between the two.", "The transition across r²SCAN's least direct gap, at Γ, is weak: its Kane energy 2|p|²/m is 0.02 eV, as a mean over polarisations (0.03 across c and 0.00 along c). That is summed over the 2 transitions within about 0.03 eV of the lowest. The first transition at that point whose mean Kane energy is 1 eV or more lies 1.16 eV higher.", "Direct absorption that is under 1 per μm, but can still matter in a thick piece, begins at the least direct gap of 5.07 eV.", "The polarisations' onsets lie close together: their spread, from where one reaches 1 per μm to where all do, is 0.06 eV.", "Up to 12 eV, the mean ε₂, smoothed, has peaks of 4.8 at 9.0 eV and 6.1 at 10.4 eV.", "The onsets share the error of HSE06's gap. In our tests on crystals other than halides to which it gave 4 to 6 eV, HSE06 missed 14 measured band gaps by 0.4 eV on average, nearly always too narrow, and 28 edges of absorption by as much, either way."]}, "run_times": {"this_property": ["HSE06 single point with band energies (27 atoms, 36 k-points, bands at 2 k-points): 46 s on 16 vCPUs (AMD EPYC).", "r²SCAN single point with independent-particle optics, 2 runs (27 atoms, 72 k-points): 32 s (1 k-point for the optics, 74 empty bands) and 18 min (103 empty bands) on 4 vCPUs (AMD EPYC).", "Together these used 88 vCPU-minutes."]}}